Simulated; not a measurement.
{"series": "A molecule breaks one of a surface atom's bonds (the etchant: X₂; the proton's relay: none; the surface: Si₀.₅Ge₀.₅(100)-(2×1), with one X on each dimer atom; the site: atom 54, (*Ge)(*Si)(*SiX)GeX; the bond: to *Ge (a back bond); the atom's end groups: X; the atom's bonds to the solid: 3)", "what_changes": "the halogen X", "about": "These values are gathered from the members' own records, and the series may have further members that aren't given here. A pair of members is compared in the methods that have both. The methods disagree on it if two put it in opposite orders, each by more than any stated margin, and it's otherwise too close to tell if one is within that margin. Signs are counted likewise. A percentage is null where the mean size is within the margin. Agreement between methods doesn't show that they're right.", "quantities": [{"quantity": "the reaction energy, in eV", "methods_and_checks": ["Plane-wave PAW DFT on slabs in VASP 6.6.1, with no zero-point terms. A learned potential proposed the structures, r²SCAN+rVV10 converged them, and any other method is a single point on those. Where 17 saddles from the same search were set against experiments, mostly for small molecules on silicon and metals, r²SCAN+rVV10's energy from the gas was off by 0.38 eV on average (70% of their mean size), and too low in 16. Against seven measured activation energies of eliminations from silanes, halodisilanes and germanes in the gas, r²SCAN+rVV10 with zero-point terms was off by 0.18 eV on average (8%), and missed our mark on the changes between like reactions (0.28 eV off, or about 100% of their mean size). On those molecules ωB97M-V (7%) and CCSD(T) (5%) met our marks. The highest step of one atom's removal didn't predict the measured activation energies of eight whole etches of Si and SiO₂, and missed our mark. Three of those, all by halogens or their atoms, had a stage for which no path to a stable product was found, and the other five were off by 0.8 eV on average (about 80%). These checks, and any counts of repeated searches, are from calculations in our DFT code, another code. The quickest 26 of 28 steps that were searched afresh in both codes had the same sort of outcome, though in one a search found only a part of the path. Their r²SCAN+rVV10 barriers and other energies differed by a mean 0.018 eV (under 2%), and by at most 0.05 eV but for two reaction energies (0.13 and 0.28 eV), whose searches probably found different products. The other 2 weren't compared. RPBE has no dispersion term, so can put a state that dispersion binds, as it does a large adsorbed molecule, far too high. The methods' agreement is therefore also counted without it."], "members": [{"member": "F", "note": "Its own record lists a doubt. A search for the etchant's first reaction there has a record of its own.", "r²SCAN+rVV10": -5.71, "HSE06-D3(BJ)": -5.37, "rev-vdW-DF2": -5.37, "RPBE": -4.72}]}]}